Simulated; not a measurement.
{"formula": "Rb3Tb2DyO6", "space_group": "C2/m", "property": "refractive index and optical absorption", "method": {"name": "r²SCAN by independent particles, moved to HSE06's gap, without excitons, local fields, phonons or spin–orbit coupling", "program": "our DFT code", "known_error": "We have no test with 4f electrons held in the core, and in our tests on 54 other crystals with direct gaps over 1.2 eV, it missed the refractive index measured below the gap by 3% on average."}, "notes": ["The 4f electrons of Tb and Dy are held in the core, so every transition from or to them is missing, and the real crystal can absorb light below these onsets.", "Coordinates of k are in the reciprocal axes of the conventional cell.", "The remaining notes are on the crystal's structure and ground state.", "Tb and Dy are calculated as trivalent, with their 4f electrons held in the core, so those moments and levels are left out. Their PAW files are pslibrary's, regenerated with an added f projector that was set by agreement with VASP.", "Tb's filled 4f level can really lie above the anions' bands, and narrow the gap greatly.", "The gap in r²SCAN is usually too narrow, unless a real 4f level lies inside it."], "values": {"refractive_index_at_long_wavelengths": 1.83, "electronic_permittivity": 3.36, "refractive_index_at_589_nm": 1.86, "refractive_index_at_589_nm_by_polarisation": {"perpendicular to the ab plane": 1.82, "along a": 1.89, "along b": 1.89}, "birefringence_at_long_wavelengths": 0.065, "birefringence_at_589_nm": 0.07, "abbe_number": 41, "onset_of_direct_absorption_at_1_per_μm_eV": 5.2, "onset_above_band_gap_eV": 0.15, "onset_of_direct_absorption_at_10_per_μm_eV": 5.51, "direct_absorption_at_589_nm_per_μm": 0, "efficiency_of_an_ideal_solar_cell_0.5_μm_thick_by_direct_absorption_percent": 0.0}, "structure": {"cell": {"a": 6.051, "b": 10.481, "c": 6.819, "beta": 107.21}, "sites": [["Rb", "2a", 0, 0, 0], ["Rb", "4g", 0, 0.3335, 0], ["Tb", "4h", 0, 0.1667, 0.5], ["Dy", "2d", 0, 0.5, 0.5], ["O", "4i", 0.2271, 0, 0.6764], ["O", "8j", 0.2247, 0.3341, 0.6764]], "relaxed_in": "r²SCAN", "starting_structure": "a calculated one from the Alexandria database"}, "ground_state": {"method": "r²SCAN", "program": "our DFT code", "energy_above_hull_meV_per_atom": 0, "magnetic_order_without_4f_moments": "none"}, "notes_on_the_results": {"notes": ["Every transition is moved up by 1.00 eV, which makes the least direct gap 5.14 eV, as in HSE06. The band gap in HSE06 is 5.05 eV, and without phonons nothing is absorbed between the two.", "The transition across r²SCAN's least direct gap, at a point near k = (0.51, 0.44, −0.52), is forbidden or nearly so: its Kane energy 2|p|²/m is under 0.01 eV. The first transition at that point whose mean Kane energy is 1 eV or more lies 2.81 eV higher.", "The polarisations' onsets lie close together: their spread, from where one reaches 1 per μm to where all do, is 0.04 eV.", "Up to 12 eV, the mean ε₂, smoothed by 0.1 eV, has peaks of 3.1 at 7.9 eV and 4.8 at 9.7 eV.", "The onsets share the error of HSE06's gap. In our tests on crystals other than halides to which it gave 4 to 6 eV, HSE06 missed 14 measured band gaps by 0.4 eV on average, nearly always too narrow, and 28 edges of absorption by as much, either way."]}, "run_times": {"this_property": ["Our DFT code, HSE06 single point with band energies (12 atoms, 3×3×3 k-mesh, bands at 8 k-points): 86 s on 16 vCPUs (Intel Xeon).", "Our DFT code, r²SCAN single point with independent-particle optics (12 atoms, 100 k-points, 105 bands, k·p interpolation between the k-points): 61 s on 4 vCPUs (Intel Xeon).", "Our DFT code, r²SCAN single point with independent-particle optics (12 atoms, 100 k-points, 1 k-point for the optics, 39 empty bands): 25 s on 4 vCPUs (Intel Xeon).", "Together these used 29 vCPU-minutes."]}}